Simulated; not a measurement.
{"formula": "Cs2CuF5", "space_group": "P4/mmm", "property": "magnetic ground state among collinear orders", "method": {"name": "r²SCAN", "program": "dft", "known_error": "On insulators without a U in our tests, it told rightly whether a magnet has a net moment or is an antiferromagnet in 124 of 135, missed measured ordered moments by 0.4 μB on average, and gave an order to 9 of 22 that really have none. Its competing phases and elements may have used any of our builds. Put on one zero, their energies agreed within 0.13 meV per atom in nine of ten, but about one magnetic run in fifty ended in another state."}, "notes": ["The moments are spins alone, and a site's is that within a sphere whose radius is about 0.4 of its atom's shortest bond.", "A label such as F2 counts that element's sites, in the structure's order."], "caution": "Some of these results are doubtful; see the notes after them.", "structure": {"cell": {"a": 6.574, "c": 3.917}, "sites": [["Cs", "2e", 0, 0.5, 0.5], ["Cu", "1a", 0, 0, 0], ["F", "1b", 0, 0, 0.5], ["F", "4j", 0.202, 0.202, 0]], "relaxed_in": "r²SCAN", "starting_structure": "a calculated one from the Alexandria database"}, "values": {"magnetic_order": "antiferromagnetic", "kind_of_order_is_decided_in_this_method": true, "net_moment_μB_per_formula_unit": 0.0, "site_moments_μB": {"Cu": [1.15, -1.15], "F2": [0.13, -0.13]}, "list_of_orders": [{"order": "the ground state's order (spins opposed in all of the Cu–Cu pairs at 3.95 Å and all at 6.56 Å)", "energy_meV_per_magnetic_atom": -159}, {"order": "spins opposed in all of the Cu–Cu pairs at 3.95 Å and half at 6.56 Å", "energy_meV_per_magnetic_atom": -159}, {"order": "spins opposed in all of the Cu–Cu pairs at 3.95 Å and none at 6.56 Å", "energy_meV_per_magnetic_atom": -159}, {"order": "spins opposed in none of the Cu–Cu pairs at 3.95 Å and all at 6.56 Å", "energy_meV_per_magnetic_atom": -0.2}, {"order": "parallel spins", "energy_meV_per_magnetic_atom": 0}]}, "ground_state": {"method": "r²SCAN", "program": "dft", "energy_above_hull_meV_per_atom": 0}, "notes_on_the_results": {"notes": ["By their coarse meshes of k-points, the list's energies can be several meV off.", "Spins are opposed in all of the Cu–Cu pairs at 3.92 Å. The spins form alternating (111) layers, 3.0 Å apart. The pairs that F bridges at over 140° are Cu–F–Cu at 3.92 Å (180°), all opposed.", "This is the lowest state found from seven collinear starts. The list's distances and energies, per Cu, are from rougher runs with fewer k-points, on the structure relaxed from parallel spins. With the two compared states relaxed and with the full k-points, this state lies 162 meV per Cu below parallel spins. The list leaves out further states, from −0.1 up.", "Without a U, the gap in r²SCAN of a compound with moments on an open d shell can be several times too narrow."]}}